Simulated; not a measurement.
{"formula": "CsNa2Si17", "space_group": "Fd-3m", "property": "relaxed structure and formation energy", "method": {"name": "r²SCAN", "program": "dft", "known_error": "On alloys and other crystals with few anions or none in our tests, it missed measured formation enthalpies by 0.05 eV per atom and volumes by 1.5% on average. Its competing phases and elements may have used one too. Put on one zero, their energies agreed within 0.13 meV per atom in nine of ten, but about one magnetic run in fifty ended in another state."}, "notes": ["A learned potential took the relaxation's first steps, and DFT finished it. No distortion of lower symmetry was looked for, except any that an order of spins or orbitals brings, so the crystal may be unstable against one.", "The hull is built from a list of measured and predicted phases of these elements, in the same method. Most of those were relaxed by a learned potential and then loosely by DFT, which in a few left the potential's cell as it was.", "The states at the Fermi level are averaged over about 0.1 eV.", "A label such as Si1 counts that element's sites, in the structure's order.", "The formation energy is relative to bcc Cs, bcc Na and diamond Si.", "Our list of phases has no other structure of this formula, so none was compared."], "structure": {"origin_choice": 2, "cell": {"a": 14.773}, "sites": [["Cs", "8a", 0.125, 0.125, 0.125], ["Na", "16d", 0.5, 0.5, 0.5], ["Si", "8b", 0.375, 0.375, 0.375], ["Si", "32e", 0.2828, 0.2828, 0.2828], ["Si", "96g", 0.0677, 0.0677, 0.87]], "relaxed_in": "r²SCAN", "before_relaxation": {"source": "a measured one from the Crystallography Open Database", "space_group": "Fd-3m", "origin_choice": 2, "cell": {"a": 14.756}, "sites": [["Cs", "8a", 0.125, 0.125, 0.125], ["Na", "16d", 0.5, 0.5, 0.5], ["Si", "8b", 0.375, 0.375, 0.375], ["Si", "32e", 0.2827, 0.2827, 0.2827], ["Si", "96g", 0.0677, 0.0677, 0.8702]]}}, "values": {"formation_energy_eV_per_atom": -0.052, "energy_above_hull_meV_per_atom": 0, "cohesive_energy_eV_per_atom": 4.16, "band_gap_eV": 0.0, "states_at_fermi_level_per_eV_per_atom": 0.26, "unenhanced_sommerfeld_coefficient_mJ_per_K2_per_mol_of_atoms": 0.62, "density_g_per_cm3": 2.7, "volume_Å3_per_atom": 20.15, "magnetic_order": "none", "dimensions_of_bonding": 3, "is_polar": false, "nearest_neighbours_Å": {"Si–Si": 2.36, "Na–Si": 3.2, "Cs–Si": 3.95}, "neighbours": {"Cs": "28 Si (12 at 3.95, 12 at 4.03 and 4 at 4.04 Å)", "Na": "20 Si (2 at 3.20, 6 at 3.28 and 12 at 3.38 Å)", "Si1": "4 Si at 2.36 Å and 4 Na at 3.20 Å", "Si2": "4 Si (1 at 2.36 and 3 at 2.37 Å), 3 Na at 3.28 Å and 1 Cs at 4.04 Å [12 more Si at 3.79 to 3.85 Å]", "Si3": "4 Si (1 at 2.37 and 3 at 2.39 Å), 2 Na at 3.38 Å and 2 Cs at 3.95 and 4.03 Å [10 more Si at 3.79 to 3.92 Å]"}, "lowest_mixture_of_other_formulas": [{"formula": "Si", "share_of_atoms": 0.7}, {"formula": "NaSi", "space_group": "C2/c", "share_of_atoms": 0.186, "formation_energy_eV_per_atom": -0.069, "structure_is_from": "the Materials Project"}, {"formula": "Cs7NaSi8", "space_group": "Pa-3", "share_of_atoms": 0.114, "formation_energy_eV_per_atom": -0.168, "structure_is_from": "the Materials Project"}], "energy_above_that_mixture_meV_per_atom": -20}, "measured": ["Measured at an unlisted temperature: a = 14.756 Å (Journal of the American Chemical Society, 1999; COD 4116352). The relaxed volume is 0.3% larger. In the measured cell, the relaxed fractional coordinates put every atom within 0.01 Å of its measured place."], "notes_on_the_results": {"notes": ["The relaxed crystal is itself among the listed phases, one from the Materials Project, and the Materials Project or the COD lists a sample in its space group.", "No moments survive from a start with parallel spins.", "Its Fermi level lies about 0.9 eV above a gap of about 1.0 eV, with 6 electrons between them for every 40 atoms."]}, "run_times": {"relaxation_and_ground_state": ["The learned potential PET-MAD, first guess at the structure, which DFT may not use (40 atoms): 17 s on 4 vCPUs (AMD EPYC).", "r²SCAN single point (40 atoms, 16 k-points, spin-polarised): 24 s on 4 vCPUs (AMD EPYC).", "r²SCAN single point, 3 runs (40 atoms): from 8 s (4×4×4 k-mesh, light settings) to 13 s (4×4×4 k-mesh, spin-polarised, light settings) on 16 vCPUs (AMD EPYC), summing to 34 s.", "r²SCAN relaxation (40 atoms, 4×4×4 k-mesh, 4 steps): 14 s on 16 vCPUs (AMD EPYC).", "r²SCAN single point with band energies (40 atoms, 4×4×4 k-mesh, bands at 32 k-points): 20 s on 16 vCPUs (AMD EPYC).", "Together these used 21 vCPU-minutes."]}}